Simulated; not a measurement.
{"formula": "ZnHfTeO6", "space_group": "P-31c", "property": "relaxed structure and formation energy", "method": {"name": "r²SCAN", "program": "dft", "known_error": "On oxides and halides in our tests, it missed measured formation enthalpies by 0.07 eV per atom and volumes by 1% on average. Its competing phases and elements may have used any of our builds. Put on one zero, their energies agreed within 0.13 meV per atom in nine of ten, but about one magnetic run in fifty ended in another state."}, "notes": ["A learned potential took the relaxation's first steps, and DFT finished it. No distortion of lower symmetry was looked for, except any that an order of spins or orbitals brings, so the crystal may be unstable against one.", "The values with spin–orbit coupling rest on a further run, with no atom moved. All the others leave it out.", "The hull is built from a list of measured and predicted phases of these elements, in the same method. Most of those were relaxed by a learned potential and then loosely by DFT, which in a few left the potential's cell as it was.", "In our tests the cohesive energies of 22 transition metals missed by 0.4 eV per atom on average, and a compound carries its elements' errors in proportion.", "The formation energy is relative to hcp Zn, hcp Hf, trigonal Te and O₂ molecules.", "The gap in r²SCAN is typically 20 to 30% too narrow, by our tests."], "structure": {"cell": {"a": 5.261, "c": 8.89}, "sites": [["Zn", "2b", 0, 0, 0], ["Hf", "2c", "1/3", "2/3", 0.25], ["Te", "2d", "2/3", "1/3", 0.25], ["O", "12i", 0.0223, 0.362, 0.6315]], "relaxed_in": "r²SCAN", "before_relaxation": {"source": "a calculated one from the Alexandria database", "space_group": "P-31c", "cell": {"a": 5.312, "c": 9.067}, "sites": [["Zn", "2b", 0, 0, 0], ["Hf", "2c", "1/3", "2/3", 0.25], ["Te", "2d", "2/3", "1/3", 0.25], ["O", "12i", 0.0195, 0.3621, 0.6324]]}}, "values": {"formation_energy_eV_per_atom": -1.991, "energy_above_hull_meV_per_atom": 149, "cohesive_energy_eV_per_atom": 5.01, "band_gap_eV": 2.96, "gap_is_direct": false, "least_direct_gap_eV": 3.05, "density_g_per_cm3": 7.28, "volume_Å3_per_atom": 11.84, "magnetic_order": "none", "formation_energy_with_spin_orbit_eV_per_atom": -1.983, "band_gap_with_spin_orbit_eV": 2.96, "least_direct_gap_with_spin_orbit_eV": 3.05, "dimensions_of_bonding": 3, "is_polar": false, "nearest_neighbours_Å": {"Te–O": 1.93, "Hf–O": 2.09, "Zn–O": 2.19}, "neighbours": {"Zn": "6 O at 2.19 Å [ZnO₆ octahedron, angles 86 to 94°]", "Hf": "6 O at 2.09 Å [HfO₆ octahedron, angles 78 to 97°]", "Te": "6 O at 1.93 Å [TeO₆ octahedron, angles 86 to 93°]", "O": "1 Te at 1.93 Å, 1 Hf at 2.09 Å and 1 Zn at 2.19 Å"}, "shortest_distances_of_other_pairs_Å": {"Zn–Hf": 3.76}, "lowest_mixture_of_other_formulas": [{"formula": "ZnTeO4", "space_group": "Pbcn", "share_of_atoms": 0.667, "formation_energy_eV_per_atom": -1.255, "structure_is_by_analogy": true}, {"formula": "HfO2", "space_group": "P2_1/c", "share_of_atoms": 0.333, "formation_energy_eV_per_atom": -3.802, "structure_is_from": "the Materials Project"}], "energy_above_that_mixture_meV_per_atom": 113}, "notes_on_the_results": {"notes": ["Through its 6 O, Zn shares corners with 6 Hf and 6 Te. Through its 6 O, Hf shares edges with 3 Te, and corners with 6 Zn. Through its 6 O, Te shares edges with 3 Hf, and corners with 6 Zn.", "The crystal lies 149 meV per atom above another structure of this formula, one from our own calculations in space group P321. That structure has a formation energy of −2.141 eV per atom and 11.6 Å³ per atom, and is listed with 27 atoms in its primitive cell. On its own mesh of k-points, that structure's gap is 3.8 eV in r²SCAN.", "No moments survive from a start with parallel spins.", "The band gap is indirect, from a point near k = (0.46, −0.21, 0.33) to Γ. The least direct gap lies at Γ. Here k is in the reciprocal axes of the conventional cell."]}, "run_times": {"relaxation_and_ground_state": ["The learned potential PET-MAD, first guess at the structure, which DFT may not use (18 atoms): 11 s on 4 vCPUs (AMD EPYC).", "r²SCAN single point, 3 runs (18 atoms): from 8 s (48 k-points) to 16 s (245 k-points) on 4 vCPUs (AMD EPYC), summing to 35 s.", "r²SCAN relaxation (18 atoms, 48 k-points, 6 steps): 14 s on 4 vCPUs (AMD EPYC).", "r²SCAN single point with band energies, 2 runs (18 atoms, 48 k-points): 11 s (bands at 15 k-points) and 13 s (bands at 52 k-points) on 4 vCPUs (AMD EPYC).", "r²SCAN+SOC single point with band energies (18 atoms, 48 k-points, bands at 10 k-points): 11 s on 16 vCPUs (AMD EPYC).", "Together these used 8.5 vCPU-minutes."]}}